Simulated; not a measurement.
{"formula": "RuIn3", "space_group": "P4_2/mnm", "property": "relaxed structure and ground state", "method": {"name": "r²SCAN0", "program": "dft", "in_general": "The crystal is relaxed with density functional theory in a plane-wave PAW code, using r²SCAN0, a hybrid of r²SCAN with a quarter of exact exchange, with spin. DFT starts from a learned potential's guess (PET-MAD or PET-OMat) where that lies near the starting structure, and from the starting structure too where the guess goes far. A few collinear magnetic orders are tried wherever a moment survives, and the relaxation keeps the starting symmetry unless such an order lowers it. All this is at 0 K, for perfectly ordered crystals, without zero-point energy, spin–orbit coupling, a Hubbard U or long-range dispersion forces. Here r²SCAN relaxes each crystal first and searches its magnetic orders. r²SCAN0 then relaxes it again on a coarser k-mesh, and its energy is corrected to the usual mesh by the change that r²SCAN shows between the two. In HSE06, where we tested it, that leaves an error of about 2 meV per atom in an insulator, and up to 20 in a metal. Where both functionals give a crystal no moments and a gap of over 0.15 eV, and r²SCAN shows that the coarser mesh displaces its structure, that is corrected in the same way.", "caveats": ["Here k is in the reciprocal axes of the conventional cell. r²SCAN0 is meant for wide gaps. In our tests, those that it put under 5 eV were 0.8 eV too wide on average."]}, "values": {"volume_Å3_per_atom": 21.99, "density_g_per_cm3": 8.41, "formation_energy_eV_per_atom": -0.414, "band_gap_eV": 1.28, "least_direct_gap_eV": 1.84, "magnetic_order": "none"}, "structure": {"cell": {"a": 6.973, "c": 7.236}, "sites": [["Ru", "4f", 0.1565, 0.1565, 0], ["In", "4c", 0, 0.5, 0], ["In", "8j", 0.3456, 0.3456, 0.2638]], "relaxed_in": "r²SCAN0", "starting_structure": "a calculated one from the Materials Project", "before_relaxation": {"space_group": "P4_2/mnm", "cell": {"a": 7.029, "c": 7.314}, "sites": [["Ru", "4f", 0.1559, 0.1559, 0], ["In", "4c", 0, 0.5, 0], ["In", "8j", 0.3447, 0.3447, 0.2635]]}}, "notes_on_the_results": {"notes": ["Relaxed RuIn₃: space group P4_2/mnm, 16 atoms in the primitive cell, 21.99 Å³ per atom, 8.41 g/cm³", "Neighbours: Ru has 8 In (2 at 2.63, 2 at 2.67 and 4 at 2.76 Å) and 1 Ru at 3.09 Å. In1 has 2 Ru at 2.63 Å (180° apart) and 8 In (4 at 3.14 and 4 at 3.26 Å). In2 has 3 Ru (1 at 2.67 and 2 at 2.76 Å) and 6 In at 3.05 to 3.42 Å.", "Formation energy: −0.414 eV per atom, from hcp Ru (space group P6_3/mmc) and tetragonal In (space group I4/mmm).", "Magnetism: no moments. No lower state with moments came from a search in r²SCAN, or from a start with high spins in r²SCAN0.", "r²SCAN had relaxed the crystal to 22.50 Å³ per atom.", "Band gap (r²SCAN0): 1.28 eV, indirect, from a point near k = (0.46, 0.42, 0.5) to a point near k = (0, 0, 0.4). The least direct gap is 1.84 eV, at a point near k = (0.36, 0, 0.25). On this structure r²SCAN's gap is 0.38 eV, and its least direct gap is 0.77 eV. Here k is in the reciprocal axes of the conventional cell. r²SCAN0 is meant for wide gaps. In our tests, those that it put under 5 eV were 0.8 eV too wide on average."]}, "run_times": {"this_calculation": ["r²SCAN single point, 5 runs (16 atoms): from 5 s (3×3×3 k-mesh) to 16 s (36 k-points, spin-polarised) on 4 vCPUs (AMD EPYC), summing to 62 s.", "r²SCAN relaxation (16 atoms, 48 k-points, 4 steps): 18 s on 4 vCPUs (AMD EPYC).", "r²SCAN0 single point, 3 runs (16 atoms): from 27 s (54 k-points) to 3.1 min (3×3×3 k-mesh, spin-polarised) on 16 vCPUs, summing to 4.1 min.", "r²SCAN0 single point (16 atoms, 3×3×3 k-mesh, spin-polarised): 3.9 min on 16 vCPUs (Intel Xeon).", "r²SCAN0 relaxation (16 atoms, 3×3×3 k-mesh, 5 steps): 2.4 min on 16 vCPUs (AMD EPYC).", "r²SCAN single point with band energies, 2 runs (16 atoms, 5×5×5 k-mesh): 9 s (bands at 59 k-points) and 17 s (bands at 34 k-points) on 16 vCPUs (AMD EPYC).", "r²SCAN single point with band energies (16 atoms, 5×5×5 k-mesh, bands at 20 k-points): 12 s on 4 vCPUs (AMD EPYC).", "r²SCAN0 single point with band energies (16 atoms, 54 k-points, bands at 7 k-points): 49 s on 16 vCPUs (AMD EPYC).", "Together these used 3.2 vCPU-hours."]}}